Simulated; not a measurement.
{"formula": "CaFeRhC2", "space_group": "I-4m2", "property": "electric field gradients and quadrupole couplings", "method": {"name": "r²SCAN", "program": "dft", "known_error": "In our tests on 74 crystals, none a known magnet or with a U, 83 quadrupole couplings lay typically 10% from the measured ones, but small ones can be far off, and in four salts with nearly degenerate d orbitals Fe's Mössbauer splittings were mostly 1.6 to 3 times too large."}, "notes": ["The gradients are for atoms at rest. Vzz is the tensor's principal value of largest size. A coupling is the size of eQVzz/h, for the isotope's tabulated quadrupole moment Q (Stone, IAEA, INDC(NDS)-0833, 2021).", "The remaining notes are on the crystal's structure and ground state.", "r²SCAN can give a metal moments that are too large, or that the real one lacks, and can choose the wrong order."], "caution": "Some of these results are doubtful; see the notes after them.", "values": {"sites": {"Ca": {"Vzz_1e21_V_per_m2": -2.39, "asymmetry": 0.17, "Vzz_axis": "at 50° to its shortest bond (to C)", "isotope": "43Ca", "quadrupole_coupling_size_MHz": 2.35, "highest_NQR_line_MHz": 0.503}, "Fe": {"Vzz_1e21_V_per_m2": 2.54, "asymmetry": 0.43}, "Rh": {"Vzz_1e21_V_per_m2": 7.46, "asymmetry": 0.47}, "C": {"Vzz_1e21_V_per_m2": -1.32, "asymmetry": 0.22}}}, "structure": {"cell": {"a": 3.569, "c": 10.209}, "sites": [["Ca", "2a", 0, 0, 0], ["Fe", "2c", 0, 0.5, 0.25], ["Rh", "2d", 0, 0.5, 0.75], ["C", "4e", 0, 0, 0.3407]], "relaxed_in": "r²SCAN", "starting_structure": "a guess, made by putting other elements into a known structure and scaling its cell"}, "ground_state": {"method": "r²SCAN", "program": "dft", "energy_above_hull_meV_per_atom": 361, "magnetic_order": "antiferromagnetic"}, "notes_on_the_results": {"notes": ["At Fe, Rh and C, a coarser mesh of k-points may change the gradient by up to a quarter, or by 0.04 × 10²¹ V/m² where it is small.", "The gradients are those of the magnetic state, whose order, uneven filling of the orbitals or slight distortion can give a site a gradient or an asymmetry that the structure's symmetry forbids. Where it makes a site's atoms differ, the largest is given. Vzz runs from −1.32 to +0.30 at C. An NQR line leaves out the hyperfine field of that order, which would split it.", "The remaining notes are on the crystal's structure and ground state.", "In its magnetic order, a distortion strains the crystal by up to 1.6% and shifts atoms by up to 0.08 Å, which is averaged out in the structure that is given."]}, "run_times": {"this_property": ["r²SCAN single point with electric field gradients, 2 runs (10 atoms, spin-polarised): 82 s (1,620 k-points) and 3.7 min (3,240 k-points) on 16 vCPUs (AMD EPYC)."]}}